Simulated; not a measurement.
{"defect": "a vacancy of O", "passivant": "2 F", "place": "5.2 Å into the amorphous Al₂O₃ from interface 1, amorphous InGaZn₄O₇ under amorphous Al₂O₃", "stack": "amorphous Al₂O₃ on amorphous InGaZn₄O₇", "series": ["the passivants of one O vacancy (at O250, a vacancy of O) in a stack of amorphous Al₂O₃ on amorphous InGaZn₄O₇, by the passivant", "2 F at the O vacancy of amorphous Al₂O₃ in a stack of amorphous Al₂O₃ on amorphous InGaZn₄O₇, by its depth at interface 1, amorphous InGaZn₄O₇ under amorphous Al₂O₃"], "model": "The clean cell has 273 atoms and is 11.0 × 11.0 Å in the plane. It repeats 14 Å of amorphous InGaZn₄O₇ and 11 Å of amorphous Al₂O₃, with no vacuum. The periodic stack has 14 Å of amorphous InGaZn₄O₇ and 11 Å of amorphous Al₂O₃, with two abrupt interfaces and no hydrogen. Both glasses were melted and quenched together, with walls to keep their cations from mixing, on the learned potential NEP89, and then annealed on the learned potential PET-MAD, while a restraint kept the layers from polarising along the normal. This one was chosen from 10 that r²SCAN relaxed, by their energies, gaps, built-in fields and odd coordinations. r²SCAN aged it by keeping whichever of 490 local disturbances lowered it, and relaxed its atoms and its period at a fixed area. The disorder of so small a cell leaves a built-in field of about 0.6 V/nm in the amorphous Al₂O₃, in r²SCAN. It is one model of many possible local structures.", "method": "Plane-wave PAW DFT in our DFT code, with waves that fade out about a cutoff of 510 eV and end at 561, the one k-point (¼, ¼, ¼) and 0.01 eV of Gaussian smearing. The meta-GGA r²SCAN and the screened hybrid HSE06 each relaxed all the atoms, at a fixed lattice. The learned potential PET-MAD, which knows no charge, relaxed 54 starts of the bare defect and 58 with the passivant, and proposed their forms. Rough neutral single points, and then the relaxed states' orbitals, suggested which charges could be stable with the Fermi level between about -0.2 and 4.1 eV on HSE06's scale below. No charge past ±4 was tried, nor past ±2 in a cell that differs from the clean one only by an O atom or an added H. r²SCAN relaxed the likeliest forms, and any that were built by rule, with the charge +2, +1 or 0 when bare and +2, +1 or 0 with the passivant. In each charge that the bare defect or the passivated one held, it also relaxed any new form among the lowest two that another learned potential found from those forms and 32 or more distortions. For the bare and the passivated defect that search had two rounds, whose starts and forms are counted together, repeats included. The second had more and other distortions, and handed up to twice as many forms to r²SCAN. HSE06 relaxed the lowest of them, and further starts. Each charge's lowest state was then solved again with a free spin and a search for lower electronic states. A charge counts only if it stays at the defect, and its periodic images are removed by this study's own solution of Komsa and Pasquarello's model for layered dielectrics. The single points are only of the charges that HSE06 holds. So small a cell can't show a shallow level. A layer's band edges are calculated apart, in the same functional on a k-mesh, and lined up by the potential at its inner atoms. They are the bulk material's, and lack a thin layer's confinement, though a monolayer's are those of the lone sheet. A crystal's have r²SCAN's shift from spin–orbit coupling, which nothing else has, and a glass's lie in the tails of its bands. No energy has vibrations or temperature.", "known_errors": "Against 10 measured activation energies of H₂'s reaction with dangling bonds and of the H's loss, with zero-point terms, HSE06 was 0.35 eV off on average (16% of their size). That missed our marks, but beat predicting no change between like cases. The others' mean misses were: HISS 0.36 eV (17%), r²SCAN 0.39 eV (18%). At the Si and Ge of a channel, its barriers counted from H₂ in the gas were on average 0.33 eV too low (21%), and its energies to free an H atom 0.48 eV too high (18%). Some of the measured barriers count from H₂ dissolved in the oxide, which could move that first error by 0.1 eV (6%) either way. Those are all in Si, SiGe, SiC or SiO₂, and no other material's, passivant's or step's energy was checked. r²SCAN's anharmonic X–H stretches were on average 2.6% from 12 measured ones, some of them on free surfaces. That failed our check, as it did no better between like cases than predicting no change. Against 10 measured levels of dangling bonds at Si and SiC under SiO₂, HSE06 was 0.58 eV off on average (28% of the gap). That failed our check, as it did no better between like cases than predicting no change. On Si its +1/0 levels were on average 0.31 eV too low (28%), and its 0/−1 levels 0.13 eV too high (12%). On SiC those of a C adatom over a second-layer C, which may not be the measured centre, were 2.01 eV too high (62%). Against 46 measured levels of main-group defects in bulk crystals, placed in the middle of such stacks' channels, HSE06 gave a value for 43, and was 0.13 eV off on average (7% of the gap). That missed our marks, but beat predicting no change between like cases. Against 24 measured levels of transition metals placed likewise, HSE06 was 0.18 eV off on average (13% of the gap). That passed our check. Against 9 measured levels in insulators, which are less surely assigned, HSE06 gave a value for 7, and was 0.54 eV off on average (8% of the insulator's calculated gap), mostly too low. That missed our marks, but beat predicting no change between like cases. Against 36 measured valence offsets at insulators, HSE06 was 0.73 eV off on average (36% of their size), mostly too low. That missed our marks, but beat predicting no change between like cases. HSE06's isotropic hyperfine couplings were a median of 22% from 9 measured ones. That missed our marks, but beat predicting no change between like cases. A 4×4 k-mesh moved r²SCAN's formation energies of seven defects by up to 0.03 eV (about 1%) in a stack on Si that is 12 Å wide, and a Si vacancy's by 0.18 eV (about 5%) in one of 11 Å. The search for forms had one round unless the method says two, and it can miss a lower one, above all in a glass. After one round, a harder search put some charge over 0.1 eV lower in r²SCAN in 18 of 70 random defects, by 0.55 eV on average (19% of those formation energies) and up to 1.3. After two, a third round did so in 8 of 50 others, by 0.47 eV on average (23% of those formation energies) and up to 1.0. A state with fewer than two unpaired electrons had our DFT code's light search for lower electronic states, and its standard one lowered none of 180 such states. In 139 defects, VASP's r²SCAN levels on the same structures differed by 0.02 eV on average (0.8% of the first layer's HSE06 gap). In 73 cases drawn at random, a wider search from another seed found a passivated form over 0.1 eV lower in r²SCAN for 21, by up to 3.44 eV (74% of its binding energy). In 69 cases, VASP's r²SCAN binding energy on the same structures differed by 0.03 eV on average (0.5%).", "notes": ["The lone interstitial: In HSE06's charge 0 it brings the new bonds Al148–F274 and Al164–F274. In HSE06's charge −1 it brings the new bonds Zn48–O87, Al148–F274 and Al164–F274. ", "Bare: In r²SCAN charge +2 lies 0.43 eV lower, by its relaxation alone, once the defect has moved to a site nearby, which isn't counted here.", "Bare: In HSE06 these atoms have left their sites in the clean stack, by up to 1.8 Å: in charge +2, Al160. The energies and levels of such a charge include that rearrangement.", "Bare: No vacancy was annealed. An ionic glass can close up around an ionised one, so charge +2 may reach lower forms, which would raise its levels. In two bulk cells of amorphous IGZO, anneals gained 0.5 to 0.9 eV, though much of that may have been the glass's own ageing.", "Bare: The defect may have further levels in its own layer's wider gap, since a charge whose orbital lies in the bands of amorphous InGaZn₄O₇ can't be kept on it here.", "Bare: At a level outside the gap of amorphous InGaZn₄O₇, one of the two charges would in time give its carrier to those bands. It stays at the defect here, since this thin cell's gap is wider or its own atoms hold it.", "With the passivant: In HSE06 these atoms have left their sites in the clean stack, by up to 1.8 Å: in charge 0, Al160. The energies and levels of such a charge include that rearrangement.", "With the passivant: Other charges were tried only in r²SCAN, which gave none that HSE06 took up. This cell can't show a shallow level.", "With the passivant: The defect may have further levels in its own layer's wider gap, since a charge whose orbital lies in the bands of amorphous InGaZn₄O₇ can't be kept on it here."], "conventions": "Edges, levels and orbitals count from each functional's own valence edge of amorphous InGaZn₄O₇, where that layer comes nearest to the bare defect, though a lone interstitial inside that layer counts from the edge at its own place. A built-in field makes that edge vary with depth, which moves any energy that changes the charge. A binding energy is what it takes to remove the passivant, and a reaction energy is negative where passivation gives energy off. An energy at an edge or at mid-gap has the Fermi level there in amorphous InGaZn₄O₇, and each defect in its lowest held charge. Atoms keep their numbers in the clean stack, added ones follow those, and z runs across the layers. Each near atom is at its periodic image nearest the defect, so a bond may cross the cell's edge. An IAO charge is an atom's charge in our DFT code's intrinsic atomic orbitals.", "band_edges_eV": {"HSE06": {"amorphous InGaZn₄O₇": {"valence": 0.0, "conduction": 2.47}, "amorphous Al₂O₃": {"valence": -0.15, "conduction": 5.29}}, "HISS": {"amorphous InGaZn₄O₇": {"valence": 0.0, "conduction": 3.4}, "amorphous Al₂O₃": {"valence": -0.24, "conduction": 6.27}}, "TASK": {"amorphous InGaZn₄O₇": {"valence": 0.0, "conduction": 2.25}, "amorphous Al₂O₃": {"valence": -0.3, "conduction": 5.82}}, "r²SCAN": {"amorphous InGaZn₄O₇": {"valence": 0.0, "conduction": 1.32}, "amorphous Al₂O₃": {"valence": -0.18, "conduction": 4.2}}}, "binding_energy_eV": {"against 2 free F atoms": {"with both in charge 0": {"HSE06": 11.71, "HISS": 12.32, "r²SCAN": 12.29}, "at the valence edge": {"HSE06": 3.91, "HISS": 2.95, "r²SCAN": 6.29}, "at mid-gap": {"HSE06": 6.38, "HISS": 6.35, "r²SCAN": 7.61}, "at the conduction edge": {"HSE06": 8.86, "HISS": 9.74, "r²SCAN": 8.93}}}, "reaction_energy_at_mid-gap_eV": {"exchanging atoms with F₂ molecules": {"HSE06": -4.83, "HISS": -5.05, "r²SCAN": -5.9}}, "effect on the gap of amorphous InGaZn₄O₇": {"bare, it has the charge +2 across the gap, as a fixed charge or an ionised donor; with the passivant, it is neutral across the gap": ["HSE06", "HISS", "r²SCAN"]}, "lowest_held_charges_as_the_Fermi_level_rises_through_that_gap": {"bare": {"HSE06": ["+2"], "HISS": ["+2"], "TASK": ["+2"], "r²SCAN": ["+2"]}, "passivated": {"HSE06": ["0"], "HISS": ["0"], "r²SCAN": ["0"]}}, "charge_transition_levels_eV": {"bare": {"+2/0": {"HSE06": 3.9, "HISS": 4.69, "TASK": 3.15, "r²SCAN": 3.0}}, "passivated": "No deep level was found."}, "agreement_of_the_functionals": {"spread_of_the_binding_energy_at_mid-gap": "1.26 eV, or 20% of HSE06's binding energy", "all_give_the_reaction_with_the_elements_one_sign": true, "all_give_one_effect_on_the_gap": true}, "bare_at_mid-gap_in_HSE06": [{"charge": "+2", "net_spin_moment_mu_B": 0, "atoms": [{"atom": "Al160", "bonds_angstrom": {"O134": 1.771, "O257": 1.855, "O220": 1.862, "O137": 1.898, "O213": 1.955}, "iao_charge": 1.35, "iao_charge_in_the_clean_stack": 1.37}, {"atom": "Al190", "bonds_angstrom": {"O263": 1.715, "O196": 1.74, "O272": 1.74, "O238": 1.81}, "bond_angles_degrees": [89.6, 92.6, 102.3, 112.1, 120.5, 125.0], "iao_charge": 1.38, "iao_charge_in_the_clean_stack": 1.33}, {"atom": "Al174", "bonds_angstrom": {"O243": 1.669, "O213": 1.776, "O246": 1.778, "O211": 1.798}, "bond_angles_degrees": [99.0, 104.1, 106.0, 107.8, 108.6, 127.8], "iao_charge": 1.33, "iao_charge_in_the_clean_stack": 1.32}, {"atom": "O101", "bonds_angstrom": {"Al192": 1.737, "Al144": 1.934, "Al149": 1.985}, "bond_angles_degrees": [75.8, 135.9, 138.0], "iao_charge": -0.9, "iao_charge_in_the_clean_stack": -0.89}, {"atom": "Al146", "bonds_angstrom": {"O255": 1.772, "O245": 1.777, "O269": 1.839, "O78": 1.889}, "bond_angles_degrees": [97.5, 98.6, 106.3, 109.3, 119.5, 122.3], "iao_charge": 1.26, "iao_charge_in_the_clean_stack": 1.25}, {"atom": "Al147", "bonds_angstrom": {"O262": 1.788, "O231": 1.805, "O229": 1.86, "O207": 1.914, "O133": 1.972}, "iao_charge": 1.32, "iao_charge_in_the_clean_stack": 1.3}, {"atom": "O218", "bonds_angstrom": {"Al155": 1.738, "Al182": 1.882, "Al161": 1.927}, "bond_angles_degrees": [94.8, 102.5, 124.9], "iao_charge": -0.88, "iao_charge_in_the_clean_stack": -0.89}, {"atom": "Al149", "bonds_angstrom": {"O262": 1.755, "O216": 1.802, "O228": 1.807, "O232": 1.85, "O101": 1.985}, "iao_charge": 1.33, "iao_charge_in_the_clean_stack": 1.3}], "distances_across_the_defect_angstrom": {"Al160–Al174": 3.04, "Al190–Al174": 3.72, "Al160–Al190": 5.01}, "new_bonds_angstrom": {"Zn29–O264": 2.2, "Zn34–O143": 2.21, "O137–Al160": 1.9, "Al160–O213": 1.95, "Al160–O257": 1.86, "Al161–O218": 1.93, "Al172–O268": 1.89, "Al193–O236": 2.07}, "broken_bonds_angstrom": {"O101–Al146": 2.41, "Al147–O218": 2.4, "Al149–O257": 3.02, "Al160–O268": 3.96, "Al176–O229": 2.59, "Al180–O213": 2.69, "Al191–O238": 2.32, "Al194–O243": 3.37}, "largest_move_of_a_host_atom_angstrom": {"within 5 Å": 1.82, "beyond": 0.49}, "included_correction_for_periodic_images_eV": 0.13}], "passivated_in_HSE06": [{"charge": "0", "net_spin_moment_mu_B": 0, "atoms": [{"atom": "F274", "bonds_angstrom": {"Al160": 1.77, "Al174": 1.857}, "bond_angles_degrees": [127.8], "iao_charge": -0.49}, {"atom": "F275", "bonds_angstrom": {"Al190": 1.795, "Al174": 1.834}, "bond_angles_degrees": [133.2], "iao_charge": -0.49}, {"atom": "Al160", "bonds_angstrom": {"O134": 1.75, "F274": 1.77, "O220": 1.817, "O257": 1.832, "O137": 1.87}, "iao_charge": 1.38, "iao_charge_in_the_clean_stack": 1.37}, {"atom": "Al190", "bonds_angstrom": {"O196": 1.741, "O263": 1.756, "O272": 1.77, "F275": 1.795, "O238": 1.942}, "iao_charge": 1.36, "iao_charge_in_the_clean_stack": 1.33}, {"atom": "Al174", "bonds_angstrom": {"O243": 1.827, "F275": 1.834, "O211": 1.856, "F274": 1.857, "O246": 1.865, "O213": 1.933}, "iao_charge": 1.32, "iao_charge_in_the_clean_stack": 1.32}, {"atom": "O101", "bonds_angstrom": {"Al192": 1.744, "Al144": 1.877, "Al146": 1.953}, "bond_angles_degrees": [93.7, 96.0, 149.5], "iao_charge": -0.92, "iao_charge_in_the_clean_stack": -0.89}, {"atom": "Al149", "bonds_angstrom": {"O262": 1.734, "O232": 1.739, "O228": 1.763, "O216": 1.767}, "bond_angles_degrees": [90.2, 100.6, 101.7, 101.8, 111.9, 148.3], "iao_charge": 1.36, "iao_charge_in_the_clean_stack": 1.3}, {"atom": "O257", "bonds_angstrom": {"Al163": 1.75, "Al160": 1.832, "Al161": 1.927}, "bond_angles_degrees": [86.9, 122.2, 138.5], "iao_charge": -0.91, "iao_charge_in_the_clean_stack": -0.91}], "distances_across_the_defect_angstrom": {"Al160–Al174": 3.26, "Al190–Al174": 3.33, "Al160–Al190": 4.99}, "new_bonds_angstrom": {"Zn29–O264": 2.21, "O137–Al160": 1.87, "Al160–F274": 1.77, "Al161–O218": 2.06, "Al172–O268": 1.92, "Al174–F274": 1.86, "Al190–F275": 1.8}, "broken_bonds_angstrom": {"O101–Al149": 2.59, "Al149–O257": 3.28, "Al160–O268": 3.79}, "largest_move_of_a_host_atom_angstrom": {"within 5 Å": 1.84, "beyond": 0.42}, "included_correction_for_periodic_images_eV": -0.01, "near_atoms_angstrom": {"F275": [0.74, 0.54, 0.35], "F274": [-0.81, -0.84, -0.64], "Al174": [1.0, -0.64], "O243": [1.17, -2.04, 0.14], "Al190": [1.28, 0.57, 2.06], "O213": [0.38, 0.41, -2.53], "Al160": [-2.19, -0.09, -1.46], "O220": [-1.64, 1.64, -1.29], "Al171": [0.08, -2.16, 1.54], "O272": [0.25, -0.77, 2.57], "Al162": [-0.08, 2.04, -1.97], "O73": [1.18, 2.64, -0.85], "O246": [2.71, 0.03, -1.33], "O211": [1.09, -1.99, -2.3], "O196": [2.84, -0.06, 1.6], "O263": [0.88, 2.28, 2.19], "O134": [-3.25, -0.21], "Al183": [0.74, 3.24, 0.73], "O257": [-2.33, -1.67, -2.38], "Al158": [3.88, 0.22, 0.19], "Al161": [-3.43, -2.29, -0.92], "O232": [0.13, -4.33, -0.43], "O137": [-3.66, 0.72, -2.28], "O238": [1.9, 0.51, 3.9], "O262": [-2.48, -3.66, -0.44], "Al149": [-1.33, -4.61, -1.33], "Al163": [-2.32, -1.73, -4.13], "O216": [-1.95, 4.76, -1.09], "O228": [-0.66, -5.08, -2.89], "Al144": [-2.07, 4.7, -2.96], "O101": [-3.22, -4.82, -3.09], "Al192": [-4.83, -4.15, -3.01], "Al146": [-3.04, -4.69, -5.03]}}], "higher_forms_with_the_passivant": {"charge 0": {"HSE06": [{"eV_higher": 0.1, "net_spin_moment_mu_B": 0, "new_bonds_angstrom": {"Al160–F274": 1.73, "Al171–F274": 2.01, "Al174–F275": 1.85, "Al190–F275": 1.82}}], "r²SCAN": [{"eV_higher": 0.03, "net_spin_moment_mu_B": 0, "new_bonds_angstrom": {"Al160–F274": 1.74, "Al171–F274": 2.0, "Al174–F275": 1.85, "Al190–F275": 1.82}}, {"eV_higher": 1.01, "net_spin_moment_mu_B": 0, "new_bonds_angstrom": {"Al160–O256": 1.86, "Al171–F274": 1.84, "Al174–F275": 1.84, "Al190–F275": 1.81}, "broken_bonds_angstrom": {"Al176–O256": 3.09}}, {"eV_higher": 1.44, "net_spin_moment_mu_B": 0, "new_bonds_angstrom": {"Al156–F275": 1.9, "Al160–F274": 1.75, "Al174–F274": 1.91, "Al190–F275": 1.89, "Al193–O236": 2.02}, "broken_bonds_angstrom": {"Al176–O229": 2.44}}]}}, "charges_tried_and_not_held_with_the_passivant": {"r²SCAN": {"+2": "a hole lay in the stack's own filled states, wholly or in part", "+1": "a hole lay in the stack's own filled states, wholly or in part"}}, "run_times": ["r²SCAN relaxation in our DFT code, 38 runs (272 to 274 atoms): 41 to 847 s each on 16 vCPUs (AMD EPYC, Intel Xeon).", "search of the defect's forms with the learned potential PET-MAD, 6 runs (272 to 274 atoms): 193 to 507 s each on 16 vCPUs (AMD EPYC, Intel Xeon).", "r²SCAN single point with a search for lower states in our DFT code, 5 runs (272 to 274 atoms): 155 to 288 s each on 16 vCPUs (AMD EPYC, Intel Xeon).", "r²SCAN rough single points on the proposed forms in our DFT code, 9 runs (272 to 274 atoms): 23 to 282 s each on 16 vCPUs (AMD EPYC, Intel Xeon).", "relaxations with a learned potential, and not DFT, 8 runs (272 to 274 atoms): 7 to 17 s each on one shared H100.", "HSE06 relaxation in our DFT code, 4 runs (272 to 274 atoms): 320 to 400 s each on 16 vCPUs (AMD EPYC).", "HSE06 single point with a search for lower states in our DFT code (273 atoms): 607 s on 32 vCPUs (AMD EPYC).", "HSE06 relaxation in our DFT code, 2 runs (272 to 274 atoms): 46 to 70 s each on one H100.", "HSE06 single point with a search for lower states in our DFT code, 2 runs (272 to 274 atoms): 41 to 47 s each on one H100.", "HSE06 single point with a search for lower states in our DFT code, 3 runs (272 to 274 atoms): 35 to 40 s each on one H200.", "HISS single point with a search for lower states in our DFT code, 3 runs (272 to 274 atoms): 49 to 51 s each on one H200.", "HISS single point with a search for lower states in our DFT code (273 atoms): 625 s on 32 vCPUs (AMD EPYC).", "TASK single point with a search for lower states in our DFT code, 3 runs (272 to 273 atoms): 135 to 224 s each on 16 vCPUs (AMD EPYC).", "HSE06 relaxation in our DFT code, 3 runs (274 atoms): 15 to 18 s each on one H200.", "HSE06 relaxation in our DFT code (274 atoms): 2,142 s on 32 vCPUs (AMD EPYC)."]}